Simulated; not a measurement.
{"formula": "ZnAlSbTe", "space_group": "R3m", "property": "point defect", "of": {"defect": "C on Sb's site"}, "method": {"name": "DD-RSH-CAM supercell at one k-point, with the atoms held where r²SCAN+rVV10 left them after a search in PBEsol, and corrected for its size", "program": "VASP 6.6.1, with our DFT code for the band gap and the permittivities, and pydefect 0.10.1 for the correction", "known_error": "Four deep acceptors' levels were 0.4 to 1.2 eV deeper than measured."}, "notes": ["Charges from +1 to −1 were calculated, in a supercell of 48 atoms whose images lie 11.5 Å apart. There, at one mean-value k-point, away from Γ, VASP relaxed eight defect structures with PBEsol, and then, with r²SCAN+rVV10, the best at each charge that the defect held. A relaxation stops, often at its first step in the second functional, once it is predicted to gain under 4 meV more in the first or 8 meV in the second, and that gain is counted. One that runs out of steps may have up to 50 meV left. The size correction (after Kumagai and Oba) uses a static permittivity of 11.0 to 11.2 by axis.", "Only the nearest neighbours are listed, so longer bonds may be left out.", "A shallow level's depth isn't the hybrid's own, since the model takes its mass and permittivity from the study in r²SCAN.", "The remaining notes are on the crystal's structure and ground state.", "The gap in r²SCAN+rVV10 is typically 20 to 30% too narrow, by our tests.", "With spin–orbit coupling a gap in r²SCAN+rVV10 is usually too narrow, so it needn't be nearer the real one than the gap without."], "caution": "Some of these results are doubtful; see the notes after them.", "structure": {"cell": {"a": 4.33, "c": 21.197}, "sites": [["Zn", "3a", 0, 0, 0], ["Al", "3a", 0, 0, 0.4969], ["Sb", "3a", 0, 0, 0.1229], ["Te", "3a", 0, 0, 0.6225]], "relaxed_in": "r²SCAN+rVV10", "starting_structure": "a calculated one from the Alexandria database"}, "values": {"host_band_gap_eV": 2.28, "stable_charges": [0, -1], "transition_levels": [{"charges": "0/-1", "above_valence_band_eV": 0.05, "below_conduction_band_eV": 2.23, "kind": "shallow acceptor"}]}, "ground_state": {"method": "r²SCAN+rVV10", "program": "our DFT code", "energy_above_hull_meV_per_atom": 9, "magnetic_order": "none"}, "notes_on_the_results": {"notes": ["VASP then ran DD-RSH-CAM on two of the defect's structures and on the perfect cell, with the atoms held. Those are the states that were stable in r²SCAN or might become so, and the hybrid hasn't tested any other charge. The valence-band top is the perfect cell's highest level, moved by r²SCAN's step from its k-point to the true top, and the gap of 2.3 eV is DD-RSH-CAM's by our DFT code. These values leave out spin–orbit coupling, which narrows the ground state's gap by 0.22 eV. DD-RSH-CAM's share of exact exchange falls from 100% at short range to 11% at long range, which is the inverse of the crystal's electronic permittivity, and is half way between at 0.4 Å.", "As the Fermi level rises through the gap, the defect's charge goes from 0 to −1. (0/−1) is shallow: no deeper state of its hole was found, and a hydrogen-like model with a calculated band mass of 0.49 free-electron masses binds it by roughly 0.054 eV. No positive state was found to be stable in the gap.", "Counting from the valence-band top, the study from r²SCAN+rVV10's energies, in HSE06's gap of 2.1 eV, has (0/−1) shallow, about 0.054 eV from the valence-band top by a hydrogen-like model.", "At a charge of −1, it has 3 Al at 2.01 Å and 1 Zn at 2.05 Å, where Sb had 1 Zn at 2.60 Å and 3 Al at 2.64 Å.", "In DD-RSH-CAM some of the charge is in a band at a charge of 0, so that state is left out.", "These further numbers aren't settled. A state at a charge of 0 isn't counted, since some of the charge is in a band. If it is counted, then by DD-RSH-CAM's own states, at 0 and −1, (0/−1) lies 0.22 eV above the valence-band top. The energy of so spread a hole depends on the cell. At its one k-point, the perfect crystal's highest filled level lies 0.16 eV below the valence-band top, and the hole gains up to 0.18 eV by exchange with itself."]}, "run_times": {"this_property": ["Our DFT code, r²SCAN DFPT permittivity and Born charges with their ground state (4 atoms, 196 k-points, further k-points of its own for the field's response): 53 s on 4 vCPUs (AMD EPYC 9R45).", "Our DFT code, RPA@r²SCAN dielectric matrix at one q-point with its ground state (4 atoms, 4 k-points, 1,030 empty bands, 150 eV screening cutoff): 4 s on 16 vCPUs (AMD EPYC).", "Our DFT code, DD-RSH-CAM single point (4 atoms, 108 k-points): 11 s on 16 vCPUs (AMD EPYC).", "Our DFT code, r²SCAN single point, 2 runs (4 atoms): 4 s (108 k-points) and 7 s (392 k-points) on 4 vCPUs (Intel Xeon 6975P-C).", "Our DFT code, r²SCAN single point with band energies, 3 runs (4 atoms): from 6 s (196 k-points, bands at 4 k-points) to 7 s (108 k-points, bands at 9 k-points) on 4 vCPUs, summing to 20 s.", "Our DFT code, HSE06 single point (4 atoms, 108 k-points): 27 s on 16 vCPUs (AMD EPYC).", "Our DFT code, r²SCAN DFPT Γ-point phonons, permittivity and Born charges with their ground state (4 atoms, 196 k-points, further k-points of its own for the field's response): 30 s on 16 vCPUs (AMD EPYC).", "pydefect, finite-size charge corrections, 8 runs: 2 to 3 s each on 4 vCPUs (AMD EPYC), summing to 17 s.", "Its runs, timed or not, include those on the perfect crystal, and the semilocal search for the defect's structures."]}}